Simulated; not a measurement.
{"material": "amorphous SiO₂/largely crystalline HfO₂ with an oxide layer of 75% Y and 25% Mg", "family": "dipole layers between amorphous silica and largely crystalline hafnia", "design": {"dopant": "Mg", "codopant": "Y", "share": 75}, "added_cations_1e14_per_cm2": {"Mg": 1.81, "Y": 5.44}, "method": "Learned potentials made this structure. NEP89 quenched the two films, and PET-MAD relaxed them, and then, with every mass set to 25 u, melted the middle of the stack at 5000 K, held it at 3200 K for 4.5 ps, cooled it to 1400 K in 9 ps and then to 100 K, and relaxed it. r²SCAN at 500 eV (PAW, Γ point, dipole correction) then relaxed it for up to 12 steps, towards 0.12 eV/Å. Atoms tagged 0 stayed where the potentials put them, and those tagged 2 moved as one body. The undoped stacks' and crystalline oxides' values were calculated beforehand in the DFT code, with the same PAW files. A threshold shift is the vacuum step of a blank, which is the same stack with a layer of HfO₂, less this stack's.", "check_against_measurements": "This method missed its check: for six elements, differences between mean shifts were 0.32 V off, where 0.25 was allowed and predicting no change gives 0.44. That supports a large change's direction, and not its size. The other quantities are unchecked. Measured with Y alone, in other stacks: −0.14 V for 0.1 nm of its oxide, and −0.22 V for 0.7 nm (Zheng et al., IEEE Transactions on Electron Devices, 2022).", "limits": "There is no silicon channel, gate metal or fixed charge, and the layer was put at the interface by hand. The potentials have no explicit long-range electrostatics. PET-MAD's energies favour large dipoles more than r²SCAN's do, so it probably exaggerates differences between layers. The slab's free faces can set its gap. The melt's height is fixed by an assumed volume for each oxide, which the added thickness mostly repeats.", "note": "This is one small glass. Its step scatters from glass to glass by 0.6 to 1.2 V, depending on the layer, so only the mean of many is a prediction. A state's shares are as the DFT code divides it among the atoms, and another division would give other shares.", "zero_of_the_shifts": "The blank only adds HfO₂ to HfO₂, which should shift nothing, yet its vacuum step lies 0.26 ± 0.05 V from that of the stack with no layer, for an unknown cause. So the zero of these shifts is unsure by about that much, and those from the blank were mostly more negative than the measured ones.", "threshold_shift_of_all_cells_V": {"mean": -0.417, "standard_error": 0.074, "cells": 127, "mean_from_the_stack_with_no_layer": -0.151}, "r2SCAN": {"vacuum_step_hafnia_less_silica_eV": -2.378, "slab_gap_eV": 3.372, "highest_filled_state_shares": {"Si": 0.03, "O": 0.95, "Hf": 0.0, "Y": 0.01, "Mg": 0.0}, "lowest_empty_state_shares": {"Si": 0.0, "O": 0.39, "Hf": 0.61, "Y": 0.0, "Mg": 0.0}, "threshold_shift_V": 0.296, "largest_force_left_eV_per_angstrom": 0.102, "dopants": {"Mg": {"effective_coordination_number": 4.16, "oxygen_bond_angstrom": 2.06, "share_of_its_oxygens_on_Si": 0.8, "share_of_its_oxygens_on_Hf": 0.3}, "Y": {"effective_coordination_number": 5.19, "oxygen_bond_angstrom": 2.269, "share_of_its_oxygens_on_Si": 0.52, "share_of_its_oxygens_on_Hf": 0.48}}, "Si_O_Si_bridges": 41, "oxygens_on_one_Si": 14, "O_O_bonds": 0}, "structure_from_the_learned_potentials": {"cell_angstrom": [10.5, 10.5, 29.0], "elements": "Si Si Si O O Si O Si O O O O O Si O Si O Si O O O Si O O Si O O O O O Si Si Si O Si Si O Si O O O O Si O Si O O O O O Si Si O O O Si Si O O O Si O O Si O O O O O O O O Hf O O O Hf O O O O O O O O O O O Hf Hf O O O O Hf O Hf Hf Hf Hf Hf O O O O Hf O Hf O Hf Hf O O O O Hf O O Hf O Hf Hf Hf O O Hf Hf O Hf Hf O O O O Hf O O O O O O O O O O O Y O Mg O O O O O Y O O O Y Y Y Y Mg", "tags": "1000001001111010101000100000111111001100000110100011111111101111011010001222122122122221111112211121212112121222112111222112211122122121112212211111111111111111111", "positions_angstrom": [[3.74, 6.824, 12.114], [4.351, 6.326, 8.954], [2.448, 8.462, 8.105], [2.838, 4.144, 6.265], [7.627, 9.33, 5.407], [5.653, 1.527, 7.855], [4.994, 0.891, 9.182], [7.677, 0.293, 6.102], [6.146, 0.677, 6.535], [2.052, 5.338, 14.465], [8.657, 4.872, 12.223], [3.91, 6.375, 10.551], [2.166, 7.038, 12.538], [7.079, 5.138, 6.208], [7.397, 9.693, 11.097], [1.261, 4.443, 6.515], [1.255, 3.579, 10.648], [0.442, 7.311, 6.456], [3.647, 9.998, 11.002], [1.574, 8.473, 6.722], [0.241, 3.421, 5.714], [9.214, 2.897, 6.03], [6.654, 4.094, 10.794], [8.537, 1.519, 5.371], [8.112, 7.9, 6.038], [5.745, 7.101, 8.796], [7.882, 7.853, 7.658], [10.353, 6.924, 7.907], [9.302, 4.018, 9.88], [9.726, 10.183, 12.039], [0.116, 7.465, 9.422], [8.967, 9.891, 10.647], [8.082, 4.805, 10.737], [0.38, 6.064, 10.202], [7.291, 6.694, 8.648], [4.309, 4.074, 6.944], [5.46, 0.222, 12.72], [7.074, 0.012, 12.492], [3.362, 9.729, 8.453], [4.557, 2.524, 7.256], [8.149, 4.062, 5.646], [8.451, 0.153, 7.52], [8.473, 1.536, 8.388], [9.507, 8.549, 9.928], [3.55, 0.303, 9.633], [7.405, 5.312, 7.799], [1.463, 8.353, 9.391], [3.285, 7.091, 8.02], [7.002, 2.208, 8.458], [9.685, 7.836, 5.603], [4.153, 9.732, 12.494], [3.626, 4.838, 14.367], [7.988, 6.324, 10.048], [1.316, 8.029, 14.888], [1.394, 1.66, 12.39], [0.914, 1.558, 14.006], [2.252, 2.355, 11.113], [9.063, 0.899, 9.838], [4.341, 5.712, 13.176], [4.376, 4.826, 8.378], [1.325, 6.713, 13.928], [4.593, 8.161, 12.462], [3.758, 2.713, 11.411], [0.361, 4.507, 9.66], [0.984, 4.418, 8.135], [2.298, 1.322, 9.814], [3.153, 10.087, 13.65], [9.368, 2.627, 7.628], [0.311, 0.106, 14.512], [7.318, 6.586, 5.473], [1.026, 5.926, 5.877], [5.529, 4.662, 6.018], [1.57, 10.037, 19.477], [3.978, 6.5, 21.806], [6.465, 1.254, 23.566], [3.978, 10.0, 21.808], [6.76, 3.224, 19.549], [6.507, 6.5, 21.609], [1.26, 6.496, 21.63], [5.292, 4.76, 19.963], [6.464, 4.751, 23.563], [3.665, 1.246, 23.626], [6.914, 3.556, 14.34], [8.905, 8.248, 23.629], [1.219, 4.747, 23.586], [6.465, 8.256, 23.559], [9.234, 2.993, 21.814], [3.97, 3.327, 13.968], [6.861, 9.788, 19.56], [4.103, 8.209, 17.996], [5.366, 8.253, 19.962], [0.116, 4.692, 19.988], [8.526, 4.217, 16.43], [6.507, 10.007, 21.605], [2.516, 6.497, 23.209], [10.142, 2.595, 13.867], [1.429, 6.552, 19.419], [9.493, 4.526, 18.224], [10.352, 1.245, 22.109], [6.912, 2.899, 16.153], [7.758, 9.998, 23.194], [2.636, 8.274, 19.586], [1.261, 9.998, 21.628], [8.373, 2.653, 18.627], [2.594, 4.767, 19.514], [2.516, 2.996, 23.209], [10.318, 6.464, 18.004], [10.349, 4.745, 22.112], [8.533, 10.25, 18.687], [7.757, 6.498, 23.196], [2.516, 9.997, 23.21], [9.234, 9.996, 21.812], [0.116, 8.302, 19.924], [3.052, 10.147, 17.845], [6.509, 2.996, 21.606], [1.629, 2.922, 19.479], [5.084, 1.425, 16.265], [7.825, 7.938, 19.154], [7.757, 2.994, 23.195], [3.665, 8.247, 23.625], [5.096, 4.75, 22.09], [4.016, 4.876, 18.001], [6.511, 6.49, 19.546], [1.262, 2.991, 21.627], [3.98, 2.998, 21.81], [9.469, 8.425, 18.001], [4.332, 1.176, 18.243], [0.412, 3.116, 17.858], [5.095, 8.251, 22.088], [5.097, 1.25, 22.089], [0.474, 9.82, 17.7], [1.221, 8.249, 23.586], [8.903, 4.744, 23.627], [5.372, 6.514, 17.926], [10.35, 8.248, 22.111], [7.861, 5.013, 19.384], [0.266, 1.228, 19.859], [3.205, 2.868, 17.826], [1.221, 1.249, 23.586], [8.907, 1.244, 23.628], [2.849, 1.241, 19.766], [9.235, 6.497, 21.817], [3.664, 4.749, 23.624], [5.754, 1.298, 19.799], [7.572, 1.546, 12.364], [1.966, 1.727, 15.221], [9.671, 1.222, 17.559], [5.686, 9.899, 17.994], [9.524, 1.747, 12.035], [5.769, 3.455, 17.828], [10.213, 6.497, 13.826], [7.522, 9.674, 13.826], [4.385, 8.723, 16.089], [4.058, 4.757, 15.962], [9.09, 4.499, 14.177], [8.616, 8.682, 16.21], [7.848, 1.182, 16.199], [2.801, 6.577, 17.798], [2.358, 9.809, 15.543], [6.421, 9.918, 15.812], [5.673, 2.996, 12.376], [9.629, 8.862, 14.134], [3.56, 2.623, 15.728]]}, "structure_after_r2SCAN": {"cell_angstrom": [10.5, 10.5, 29.0], "elements": "Si Si Si O O Si O Si O O O O O Si O Si O Si O O O Si O O Si O O O O O Si Si Si O Si Si O Si O O O O Si O Si O O O O O Si Si O O O Si Si O O O Si O O Si O O O O O O O O Hf O O O Hf O O O O O O O O O O O Hf Hf O O O O Hf O Hf Hf Hf Hf Hf O O O O Hf O Hf O Hf Hf O O O O Hf O O Hf O Hf Hf Hf O O Hf Hf O Hf Hf O O O O Hf O O O O O O O O O O O Y O Mg O O O O O Y O O O Y Y Y Y Mg", "tags": "1000001001111010101000100000111111001100000110100011111111101111011010001222122122122221111112211121212112121222112111222112211122122121112212211111111111111111111", "positions_angstrom": [[3.941, 7.049, 12.038], [4.351, 6.326, 8.954], [2.448, 8.462, 8.105], [2.838, 4.144, 6.265], [7.627, 9.33, 5.407], [5.653, 1.527, 7.855], [5.024, 0.87, 9.174], [7.677, 0.293, 6.102], [6.146, 0.677, 6.535], [2.322, 5.602, 14.436], [8.807, 4.998, 12.111], [3.951, 6.437, 10.539], [2.399, 7.323, 12.515], [7.079, 5.138, 6.208], [7.548, 9.826, 10.979], [1.261, 4.443, 6.515], [1.262, 3.616, 10.654], [0.442, 7.311, 6.456], [3.581, 10.164, 11.001], [1.574, 8.473, 6.722], [0.241, 3.421, 5.714], [9.214, 2.897, 6.03], [6.725, 4.192, 10.726], [8.537, 1.519, 5.371], [8.112, 7.9, 6.038], [5.745, 7.101, 8.796], [7.882, 7.853, 7.658], [10.353, 6.924, 7.907], [9.332, 4.042, 9.826], [9.92, 10.307, 11.936], [0.142, 7.47, 9.41], [9.124, 9.976, 10.566], [8.157, 4.876, 10.67], [0.417, 6.083, 10.207], [7.291, 6.694, 8.648], [4.309, 4.074, 6.944], [5.635, 0.441, 12.501], [7.25, 0.185, 12.333], [3.362, 9.729, 8.453], [4.557, 2.524, 7.256], [8.149, 4.062, 5.646], [8.451, 0.153, 7.52], [8.473, 1.536, 8.388], [9.569, 8.586, 9.901], [3.545, 0.359, 9.572], [7.405, 5.312, 7.799], [1.492, 8.349, 9.4], [3.285, 7.091, 8.02], [7.002, 2.208, 8.458], [9.685, 7.836, 5.603], [4.328, 9.93, 12.387], [3.892, 5.101, 14.256], [8.054, 6.396, 10.019], [1.567, 8.256, 14.889], [1.641, 1.724, 12.32], [1.174, 1.746, 13.913], [2.381, 2.46, 11.007], [9.204, 0.968, 9.774], [4.598, 6.004, 13.113], [4.376, 4.826, 8.378], [1.59, 6.974, 13.9], [4.833, 8.385, 12.267], [3.883, 2.858, 11.251], [0.384, 4.539, 9.643], [0.984, 4.418, 8.135], [2.349, 1.45, 9.692], [3.437, 10.291, 13.624], [9.368, 2.627, 7.628], [0.554, 0.326, 14.46], [7.318, 6.586, 5.473], [1.026, 5.926, 5.877], [5.529, 4.662, 6.018], [2.125, 10.391, 19.226], [4.627, 6.862, 21.546], [7.114, 1.616, 23.305], [4.627, 10.361, 21.548], [7.36, 3.569, 19.296], [7.156, 6.862, 21.348], [1.909, 6.858, 21.369], [5.897, 5.125, 19.722], [7.113, 5.113, 23.302], [4.314, 1.608, 23.366], [7.18, 3.787, 14.146], [9.554, 8.61, 23.368], [1.868, 5.108, 23.325], [7.114, 8.618, 23.298], [9.883, 3.355, 21.554], [4.122, 3.581, 13.813], [7.459, 10.146, 19.298], [4.66, 8.54, 17.82], [5.968, 8.597, 19.715], [0.698, 5.031, 19.71], [8.948, 4.479, 16.216], [7.156, 10.369, 21.344], [3.165, 6.859, 22.949], [10.415, 2.792, 13.742], [1.984, 6.89, 19.155], [10.045, 4.854, 17.929], [11.001, 1.607, 21.849], [7.3, 3.144, 15.922], [8.406, 10.36, 22.933], [3.206, 8.623, 19.366], [1.91, 10.36, 21.368], [8.966, 2.966, 18.413], [3.171, 5.111, 19.287], [3.165, 3.357, 22.948], [10.861, 6.803, 17.752], [10.998, 5.106, 21.851], [9.126, 10.608, 18.43], [8.406, 6.86, 22.936], [3.165, 10.359, 22.949], [9.883, 10.358, 21.552], [0.702, 8.663, 19.665], [3.583, 10.499, 17.652], [7.158, 3.358, 21.346], [2.173, 3.268, 19.204], [5.514, 1.746, 16.03], [8.411, 8.295, 18.929], [8.406, 3.356, 22.935], [4.314, 8.609, 23.365], [5.745, 5.111, 21.829], [4.566, 5.21, 17.792], [7.099, 6.838, 19.285], [1.911, 3.353, 21.366], [4.629, 3.36, 21.55], [10.012, 8.761, 17.743], [4.873, 1.527, 18.062], [0.95, 3.45, 17.574], [5.744, 8.613, 21.827], [5.746, 1.611, 21.829], [1.021, 10.156, 17.421], [1.87, 8.61, 23.326], [9.552, 5.106, 23.366], [5.929, 6.844, 17.684], [10.999, 8.609, 21.851], [8.435, 5.362, 19.089], [0.864, 1.583, 19.613], [3.696, 3.19, 17.619], [1.87, 1.611, 23.326], [9.556, 1.606, 23.367], [3.438, 1.593, 19.566], [9.884, 6.859, 21.556], [4.312, 5.111, 23.364], [6.343, 1.648, 19.574], [7.785, 1.703, 12.245], [2.206, 1.949, 15.157], [10.189, 1.559, 17.175], [6.208, 10.259, 17.794], [9.736, 1.899, 11.914], [6.254, 3.723, 17.639], [10.488, 6.756, 13.704], [7.73, 9.849, 13.652], [4.843, 9.04, 15.924], [4.484, 5.042, 15.781], [9.435, 4.75, 14.002], [9.003, 8.981, 16.046], [8.288, 1.463, 15.972], [3.347, 6.922, 17.58], [2.651, 10.034, 15.507], [6.793, 10.221, 15.617], [5.8, 3.083, 12.268], [9.89, 9.093, 13.96], [3.859, 2.844, 15.571]]}, "run_times": ["melt and quench of 2 cells with the learned potential PET-MAD, 64 runs (163 atoms): 2,088 to 6,359 s each on 4 vCPUs (AMD EPYC, Intel Xeon).", "r²SCAN relaxation, 127 runs (163 atoms): 118 to 863 s each on 16 vCPUs (AMD EPYC, Intel Xeon).", "HSE06 single point, 4 runs (163 atoms): 732 to 803 s each on 16 vCPUs (AMD EPYC, Intel Xeon)."]}